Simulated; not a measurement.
{"formula": "CdInAsS", "space_group": "R3m", "property": "point defect", "of": {"defect": "Cd vacancy"}, "method": {"name": "r²SCAN+rVV10 supercell at one k-point, searched from several starting structures in PBEsol, corrected for its size, and set against HSE06's band edges", "program": "VASP 6.6.1, with our DFT code for the band edges and the permittivity, and pydefect 0.10.1 for the correction", "known_error": "This sort of defect wasn't checked systematically, but donors' levels deeper than 0.1 eV were 0.4 eV from measured ones on average, and anion vacancies' 0.6 eV, and localised holes were up to 0.8 eV too deep; formation energies were 0.5 eV off for Schottky and Frenkel pairs, nearly all in halides, and a like calculation of neutral oxygen vacancies was 0.8 eV off."}, "notes": ["Charges from +2 to −2 were calculated, in a supercell of 48 atoms whose images lie 11.2 Å apart. There, at one mean-value k-point, away from Γ, VASP relaxed 23 defect structures with PBEsol, and then, with r²SCAN+rVV10, the best at each charge that the defect held. A relaxation stops, often at its first step in the second functional, once it is predicted to gain under 4 meV more in the first or 8 meV in the second, and that gain is counted. One that runs out of steps may have up to 50 meV left. The size correction (after Kumagai and Oba) uses a static permittivity of 11.4 to 12.4 by axis.", "At a charge of 0 or above, the vacancy's holes can bond the anions around it in many ways. So further starting structures brought those anions together, or moved one towards the empty site. The most promising new structures, if any, were also relaxed in r²SCAN+rVV10, and count where it finds them clearly lower. A still lower one isn't ruled out."], "caution": "Some of these results are doubtful; see the notes after them.", "structure": {"cell": {"a": 4.232, "c": 20.628}, "sites": [["Cd", "3a", 0, 0, 0], ["In", "3a", 0, 0, 0.4981], ["As", "3a", 0, 0, 0.8733], ["S", "3a", 0, 0, 0.3753]], "relaxed_in": "r²SCAN+rVV10", "starting_structure": "a calculated one, made by putting other elements into a structure from the Materials Project or the Crystallography Open Database and relaxing it with the learned potential PET-OMat"}, "values": {"host_band_gap_eV": 0.91, "stable_charges": [0, -1, -2], "further_charges_may_be_stable": true, "transition_levels": [{"charges": "0/-1", "above_valence_band_eV": null, "below_conduction_band_eV": null}, {"charges": "-1/-2", "above_valence_band_eV": 0.54, "below_conduction_band_eV": 0.38, "kind": "hole localised at the defect"}], "formation_energy_with_fermi_level_at_valence_band_top_eV": {"0": null, "-1": 2.43, "-2": 2.97}, "formation_energy_with_fermi_level_in_mid_gap_eV": 1.97, "growth_for_these_energies": {"favours_the_defect": "most", "chemical_potentials_from_elements_at_0_K_eV": {"Cd": -0.67}, "in_equilibrium_with": ["the phases into which the crystal would decompose, in its place", "elemental As", "solid InAs from the Materials Project", "solid CdS from the Materials Project", "solid CdIn₂S₄ from the Materials Project"]}, "opposite_growth": {"chemical_potentials_from_elements_at_0_K_eV": {"Cd": 0.0}, "in_equilibrium_with": ["the phases into which the crystal would decompose, in its place", "elemental Cd"], "adds_to_formation_energy_eV": 0.66}, "unpaired_electrons": {"-1": 1, "-2": 0}, "capture_of_a_carrier": {"charge_before": -1, "captures": "electron", "zero_phonon_line_eV": 0.38, "relaxation_energy_eV": 0.66, "mean_phonon_energy_meV": 15, "huang_rhys_factor": 43.1, "classical_barrier_to_nonradiative_capture_eV": 0.03, "emission_peak_if_radiative_eV": null, "emission_width_at_300_K_eV": null}}, "ground_state": {"method": "r²SCAN+rVV10", "program": "our DFT code", "energy_above_hull_meV_per_atom": 20, "magnetic_order": "none"}, "notes_on_the_results": {"notes": ["Aligned by the mean electrostatic potential, HSE06's valence-band top lies 0.19 eV below r²SCAN+rVV10's, and its conduction-band bottom 0.21 eV above r²SCAN+rVV10's, whose gap is 0.52 eV with the supercell's settings. Unless it is said below, a deep level stays put while those edges move, so its depth changes by that edge's shift.", "The level (0/−1) isn't given: a further hole may well be held like the one before it, but this method can't show how deeply. At the level (−1/−2) the hole is localised on a single As (one with 3 In neighbours). Its energy is taken from the orbital that it empties, in the distorted cell with that orbital filled, since r²SCAN would spread it out, and moves with the valence-band top from r²SCAN to HSE06. It isn't known whether the defect can turn positive.", "At a charge of −2, its 3 nearest S (at first 2.59 Å away) move about 0.05 Å inwards, and its nearest As (at first 2.61 Å away) moves about 0.4 Å inwards. At a charge of −1 the defect has the localised hole. 60% of its orbital is on one As. The As's 3 bonds to In, of 2.59 Å, lengthen by 0.03 Å. The As moves 0.55 Å relative to those neighbours.", "These energies put the crystal 20 meV per atom above its competing phases of other formulas, which is within the functional's error, so it is taken as level with them, which narrows the chemical potentials' range or fixes them.", "At a charge of −1 the defect can capture an electron from the conduction-band bottom, which frees 0.38 eV. The atoms then move, by 7.2 amu^½ Å in mass-weighted distance, and give 0.66 eV to phonons, which is more than that, so it gives off no light. Of that relaxation, 0.10 eV is the correction for the cell's size, mostly for the ions' polarisation beyond it. The motion and its forces are only those within the cell. By the forces that set off that motion, the phonons' mean energy is 15 meV, and so the Huang–Rhys factor is 43. The two states' parabolas cross 0.03 eV up, which is the classical barrier to capture without light. Any error in HSE06's gap passes into these energies. Stiff modes rule the phonons' mean energy, so the Huang–Rhys factor is a lower bound. In our tests in GaN, this method's emission peaks were 0.15 to 0.9 eV too low.", "These numbers aren't settled, and are only for information. With the Fermi level at the valence-band top, the formation energy came out at 2.39 eV or less at a charge of 0. A bound isn't a run's energy, but that of the next charge with a weakly bound carrier added.", "With the Fermi level at the valence-band top, the formation energy is 3.28 eV at a charge of +2. By these runs that charge is never stable, and in a larger cell the defect may not keep it.", "The remaining notes are on the crystal's structure and ground state.", "At its size, the gap in r²SCAN+rVV10 is typically 20 to 40% too narrow, by our tests, and can be under half the real one."]}, "run_times": {"this_property": ["Our DFT code, r²SCAN single point, 2 runs (4 atoms): 3 s (108 k-points) and 4 s (392 k-points) on 4 vCPUs.", "Our DFT code, r²SCAN single point with band energies, 4 runs (4 atoms, 242 k-points): from 5 s (bands at 19 k-points) to 9 s (bands at 150 k-points) on 4 vCPUs (Intel Xeon), summing to 28 s.", "Our DFT code, HSE06 single point with band energies (4 atoms, 196 k-points, bands at 1 k-point): 35 s on 16 vCPUs (AMD EPYC).", "Our DFT code, r²SCAN single point with band energies (4 atoms, 196 k-points, bands at 4 k-points): 7 s on 4 vCPUs (AMD EPYC).", "Our DFT code, r²SCAN DFPT Γ-point phonons, permittivity and Born charges with their ground state (4 atoms, 392 k-points, further k-points of its own for the field's response): 40 s on 16 vCPUs (AMD EPYC).", "pydefect, finite-size charge corrections, 22 runs: 2 to 4 s each on 4 vCPUs (AMD EPYC), summing to 49 s.", "Its runs, timed or not, include those on the perfect crystal, and any on an element, but not those behind its hull of competing phases."]}}